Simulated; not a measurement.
{"formula": "BaMnP2O7", "space_group": "P2_1/c", "property": "orbital make-up of the electronic states", "method": {"name": "r²SCAN+U (U = 1.7 eV on Mn), with Löwdin's projections of the states", "program": "our DFT code", "known_error": "In our tests on eleven compounds of Cr to Ni, VASP's U, which acts on other orbitals than our DFT code's, gave the d states 1 to 9 points more of the valence edge, in one made the lowest empty state another band's, and moved the d states' centre up by up to 0.4 eV and the anion's p down by up to 0.6 in the five where those were compared, while another choice of orbitals often changes a share by 10 to 60% of itself."}, "notes": ["Our DFT code projects the states on free atoms' orbitals, made orthogonal by Löwdin's method, and our own script averages over energy, so counts and shares are approximate.", "A shell's centre is the mean energy of the middle 80% of its filled states, over all its element's atoms, and its marks are the means around their 10% and 90% points. Its count includes its share of the bonds, so a formally empty shell has one too.", "What a shell has below the lowest energy that is counted, as in the 2s bands of N, O and F, is left out, so its count can be short.", "Energies are from the valence-band top, and states are counted down to −12 eV, or −17 for Ba 5p. A shell may have gaps between its marks, so its centre is a mean and needn't be a level. Weight in a distant band can pull a mark far out, and the centre too.", "The U lowers the filled states of the shell that it acts on and raises the empty ones, so these figures depend on its size.", "The shares of the highest filled and the lowest empty state are means over any states that are degenerate with them. Those within 0.3 eV can differ, since a flatter band nearby can outweigh that state.", "The empty d shell of Ba is projected on for the shares, and not for the counts.", "The d shell of Ba is wide enough to take in part of the neighbours' states, so its weight in the filled states can be too high.", "These states are calculated without spin–orbit coupling, which would split Ba 5p.", "The remaining notes are on the crystal's structure and ground state.", "In our tests on oxides of divalent Mn or Ni, the gap in r²SCAN with a U was mostly too narrow, by up to 1.8 eV.", "r²SCAN+U can choose the wrong magnetic order, or give one to a crystal that really has none."], "caution": "Some of these results are doubtful; see the notes after them.", "structure": {"cell": {"a": 5.579, "b": 8.593, "c": 14.042, "beta": 112.97}, "sites": [["Ba", "4e", 0.0594, 0.1417, 0.2799], ["Mn", "4e", 0.4268, 0.1583, 0.6081], ["P", "4e", 0.2054, 0.693, 0.0184], ["P", "4e", 0.4138, 0.55, 0.6624], ["O", "4e", 0.0624, 0.1675, 0.4795], ["O", "4e", 0.2116, 0.6789, 0.9111], ["O", "4e", 0.2838, 0.6276, 0.5494], ["O", "4e", 0.2967, 0.0816, 0.796], ["O", "4e", 0.2898, 0.6254, 0.7312], ["O", "4e", 0.3431, 0.1211, 0.1479], ["O", "4e", 0.4132, 0.5925, 0.0985]], "relaxed_in": "r²SCAN+U (U = 1.7 eV on Mn)", "starting_structure": "a calculated one from the Materials Project"}, "values": {"filled_shells": {"Ba 5p": {"electrons_per_atom": 5.9, "centre_eV": -11.04, "lower_mark_eV": -11.3, "upper_mark_eV": -9.4}, "Mn 3d": {"electrons_per_atom": 5.2, "centre_eV": -2.16, "lower_mark_eV": -4.7, "upper_mark_eV": -0.4}, "P 3p": {"electrons_per_atom": 1.1, "centre_eV": -6.17, "lower_mark_eV": -9.6, "upper_mark_eV": -3.4}, "O 2p": {"electrons_per_atom": 5.1, "centre_eV": -3.81, "lower_mark_eV": -7.5, "upper_mark_eV": -1.6}}, "shares_within_0.3_eV_of_the_valence_band_top_percent": {"Mn 3d": 55, "O 2p": 39, "P 3p": 1, "the rest": 5}, "shares_within_0.3_eV_of_the_conduction_band_bottom_percent": {"Mn 3d": 26, "Ba 5d": 4, "O 2p": 3, "P 3p": 1, "the rest": 67}, "shares_of_the_highest_filled_state_percent": {"Mn 3d": 55, "O 2p": 39, "P 3p": 1, "the rest": 5}, "shares_of_the_lowest_empty_state_percent": {"Mn 3d": 14, "Ba 5d": 3, "O 2p": 2, "P 3p": 1, "the rest": 80}}, "ground_state": {"method": "r²SCAN+U", "program": "our DFT code", "energy_above_hull_meV_per_atom": 0, "magnetic_order": "antiferromagnetic"}, "notes_on_the_results": {"notes": ["The highest energy at which Ba 5p holds most of the states is −10.92 eV, and the next band begins 0.30 eV above that.", "The rest of the states lies in shells that aren't named, such as most elements' outer s, or in no orbital, as between the atoms. At the conduction-band bottom it is so large that the named shells are a poor description. Most metals' empty p shells aren't projected on, so their neighbours' counts and shares take in part of that weight."]}, "run_times": {"this_property": ["Our DFT code, r²SCAN+U single point with density of states, 2 runs (88 atoms, 3×3×3 k-mesh, 210-point k-mesh for the density of states, spin-polarised): 12 to 14 min each on 16 vCPUs (AMD EPYC).", "Of these, the runs added for the analysis of the shells (methods run: r²SCAN+U) used 3.3 vCPU-hours.", "Of these, the runs added for the analysis of the band edges (methods run: r²SCAN+U) used 3.7 vCPU-hours.", "A calculation may also rest on runs that weren't added for it."]}}